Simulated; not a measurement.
{"formula": "WNi15Al4", "space_group": "P4/mmm", "property": "electric field gradients and quadrupole couplings", "method": {"name": "r²SCAN", "program": "our DFT code", "known_error": "In our tests on 74 crystals, none a known magnet or with a U, 83 quadrupole couplings lay typically 10% from the measured ones, but small ones can be far off, and in four salts with nearly degenerate d orbitals Fe's Mössbauer splittings were mostly 1.6 to 3 times too large."}, "notes": ["The gradients are for atoms at rest. Vzz is the tensor's principal value of largest size. A coupling is the size of eQVzz/h, for the isotope's tabulated quadrupole moment Q (Stone, IAEA, INDC(NDS)-0833, 2021). A site's number counts its element's sites in the structure's order.", "Spin–orbit coupling is left out, which can move the gradients at and beside W. In our tests it moved some heavy elements' by next to nothing, and Bi's in Bi₂Se₃ by over half.", "We haven't compared a gradient at W with measurement, so the known error doesn't cover it.", "The gradients are those of the magnetic state, whose order, uneven filling of the orbitals or slight distortion can give a site a gradient or an asymmetry that the structure's symmetry forbids. Where it makes a site's atoms differ, the largest is given. An NQR line leaves out the hyperfine field of that order, which would split it."], "caution": "Some of these results are doubtful; see the notes after them.", "values": {"sites": {"W": {"Vzz_1e21_V_per_m2": 4.15, "asymmetry": 0.0}, "Ni1": {"Vzz_1e21_V_per_m2": -3.34, "asymmetry": 0.0, "isotope": "61Ni", "quadrupole_coupling_size_MHz": 13.1, "highest_NQR_line_MHz": 6.55}, "Ni2": {"Vzz_1e21_V_per_m2": -1.29, "asymmetry": 0.49, "isotope": "61Ni", "quadrupole_coupling_size_MHz": 5.03, "highest_NQR_line_MHz": 2.62}, "Ni3": {"Vzz_1e21_V_per_m2": -3.31, "asymmetry": 0.0, "isotope": "61Ni", "quadrupole_coupling_size_MHz": 13.0, "highest_NQR_line_MHz": 6.49}, "Ni4": {"Vzz_1e21_V_per_m2": -0.98, "asymmetry": 0.0, "isotope": "61Ni", "quadrupole_coupling_size_MHz": 3.84, "highest_NQR_line_MHz": 1.92}, "Ni5": {"Vzz_1e21_V_per_m2": -3.29, "asymmetry": 0.11, "isotope": "61Ni", "quadrupole_coupling_size_MHz": 12.9, "highest_NQR_line_MHz": 6.45}, "Ni6": {"Vzz_1e21_V_per_m2": -2.22, "asymmetry": 0.28, "isotope": "61Ni", "quadrupole_coupling_size_MHz": 8.7, "highest_NQR_line_MHz": 4.41}, "Al1": {"Vzz_1e21_V_per_m2": 0.13, "asymmetry": 0.0, "Vzz_axis": "along c", "isotope": "27Al", "quadrupole_coupling_size_MHz": 0.455, "highest_NQR_line_MHz": 0.137}, "Al2": {"Vzz_1e21_V_per_m2": 0.01}}}, "structure": {"cell": {"a": 3.547, "c": 17.625}, "sites": [["W", "1a", 0, 0, 0], ["Ni", "1c", 0.5, 0.5, 0], ["Ni", "2e", 0, 0.5, 0.5], ["Ni", "2h", 0.5, 0.5, 0.201], ["Ni", "2h", 0.5, 0.5, 0.4003], ["Ni", "4i", 0, 0.5, 0.1005], ["Ni", "4i", 0, 0.5, 0.3018], ["Al", "2g", 0, 0, 0.2054], ["Al", "2g", 0, 0, 0.4009]], "relaxed_in": "r²SCAN", "starting_structure": "a calculated one from the Alexandria database"}, "ground_state": {"method": "r²SCAN", "program": "our DFT code", "energy_above_hull_meV_per_atom": 1, "magnetic_order": "ferromagnetic", "kind_of_order_is_decided_in_this_method": false}, "notes_on_the_results": {"notes": ["By Löwdin's projections, Al1's p orbital along the axis of Vzz holds 0.87 electrons, and the two across it 0.85 each on average; Al2's p orbital along the axis of Vzz holds 0.83 electrons, and the two across it 0.84 each on average. These counts move charge from anions to cations, so they compare only between sites with like neighbours, and to about 0.03 electron. In our tests an imbalance of under 0.2 electron followed the gradient poorly.", "The gradient at Ni1, Ni2, Ni3, Ni4, Ni5 and Ni6 is less sure than the known error says. In our repeats of gradients over 0.3 × 10²¹ V/m² that passed our other checks, our DFT code's and VASP's sizes differed by over a quarter at 17 of 48 sites of Ni and 12 of 44 of Ir, against 4% of all others.", "At W, Ni1, Ni2, Ni3, Ni4, Ni5 and Ni6, a coarser mesh of k-points may change the gradient by up to a quarter, or by 0.04 × 10²¹ V/m² where it is small.", "At Al2 the asymmetry comes out as 0.00, with Vzz along c, and 27Al's coupling and highest NQR line as 0.044 and 0.013 MHz. Only Vzz is given as a value, and it shows only that the gradient is near zero, since in a metal so small a one may be mostly the k-mesh's noise.", "The remaining notes are on the crystal's structure and ground state.", "The magnetic order is undecided, since the lowest states are too close to rank with confidence. DFT often gives a metal weak moments that the real one lacks, so this one's may not be real."]}, "run_times": {"this_property": ["Our DFT code, r²SCAN single point with electric field gradients, 2 runs (20 atoms, spin-polarised): 97 s (392 k-points) and 2.5 min (900 k-points) on 16 vCPUs (Intel Xeon).", "Our DFT code, r²SCAN single point (20 atoms, 968 k-points, spin-polarised): 4.6 min on 16 vCPUs (Intel Xeon).", "Together these used 2.3 vCPU-hours."]}}